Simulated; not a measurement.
{"formula": "SrAg2GeSeS3", "space_group": "P1", "property": "Raman spectrum", "method": {"name": "harmonic modes at Γ, from force constants, Born charges and Raman tensors by perturbation theory in r²SCAN, with Placzek's formula for a powder's areas at 532 nm and 300 K, off resonance", "program": "The DFT code, with our own scripts for the modes, their symmetries and their areas", "known_error": "In our tests on 40 insulators, half of 110 measured Raman lines were met within 1.4%, and nine in ten within 7%; the line of largest area was the one that is measured strongest in 8 of 10 crystals (whose spectra we took from memory), and no efficiency was set against a measured one."}, "notes": ["Strongest means of largest area. Widths aren't calculated, and a narrow line may stand taller.", "Only a few kinds of bond are examined in naming a mode's motion, so it may also stretch others.", "Stability away from Γ wasn't calculated.", "The remaining notes are on the crystal's structure and ground state.", "r²SCAN puts Cu's and Ag's filled d levels too high, so such a compound's gap is typically 0.6 to 1.1 eV too narrow, and can close."], "caution": "Some of these results are doubtful; see the notes after them.", "values": {"lines_allowed_by_symmetry": 21, "strongest_line_cm-1": 361, "strongest_line_percent_of_area": 26, "strongest_line_efficiency_1e-9_per_cm_per_sr": 1800, "total_efficiency_1e-9_per_cm_per_sr": 7000, "lines": [{"frequency_cm-1": 46, "symmetry": "A", "area_percent_of_strongest": null, "kinetic_energy_and_motion": "Ag 56%, Se 18%, Sr 16%"}, {"frequency_cm-1": 51, "symmetry": "A", "area_percent_of_strongest": 10, "kinetic_energy_and_motion": "Ag 60%"}, {"frequency_cm-1": 54, "symmetry": "A", "area_percent_of_strongest": 6, "kinetic_energy_and_motion": "Sr 47%, Ag 38%"}, {"frequency_cm-1": 57, "symmetry": "A", "area_percent_of_strongest": 34, "kinetic_energy_and_motion": "Ag 94%"}, {"frequency_cm-1": 62, "symmetry": "A", "area_percent_of_strongest": 28, "kinetic_energy_and_motion": "Ag 60%, Sr 22%"}, {"frequency_cm-1": 77, "symmetry": "A", "area_percent_of_strongest": 3, "kinetic_energy_and_motion": "Sr 52%"}, {"frequency_cm-1": 91, "symmetry": "A", "area_percent_of_strongest": 4, "kinetic_energy_and_motion": "Ag 72%"}, {"frequency_cm-1": 105, "symmetry": "A", "area_percent_of_strongest": 2, "kinetic_energy_and_motion": "S 39%, Sr 21%, Se 17%"}, {"frequency_cm-1": 120, "symmetry": "A", "area_percent_of_strongest": 1, "kinetic_energy_and_motion": "Sr 62%, Se 19%"}, {"frequency_cm-1": 136, "symmetry": "A", "area_percent_of_strongest": 5, "kinetic_energy_and_motion": "S 36%, Se 29%, Ge 18%"}, {"frequency_cm-1": 153, "symmetry": "A", "area_percent_of_strongest": 2, "kinetic_energy_and_motion": "S 70%, Se 22%"}, {"frequency_cm-1": 161, "symmetry": "A", "area_percent_of_strongest": 3, "kinetic_energy_and_motion": "S 54%, Ge 27%, Ag 16%"}, {"frequency_cm-1": 172, "symmetry": "A", "area_percent_of_strongest": 18, "kinetic_energy_and_motion": "Se 58%, S 22%, Ag 18%"}, {"frequency_cm-1": 193, "symmetry": "A", "area_percent_of_strongest": 5, "kinetic_energy_and_motion": "S 71%, Ge 19%"}, {"frequency_cm-1": 222, "symmetry": "A", "area_percent_of_strongest": 35, "kinetic_energy_and_motion": "S 98%"}, {"frequency_cm-1": 251, "symmetry": "A", "area_percent_of_strongest": 16, "kinetic_energy_and_motion": "S 74%"}, {"frequency_cm-1": 262, "symmetry": "A", "area_percent_of_strongest": 66, "kinetic_energy_and_motion": "Se 49%, Ge 37%; stretches Ge–Se"}, {"frequency_cm-1": 263, "symmetry": "A", "area_percent_of_strongest": 32, "kinetic_energy_and_motion": "S 80%"}, {"frequency_cm-1": 361, "symmetry": "A", "area_percent_of_strongest": 100, "kinetic_energy_and_motion": "S 87%; stretches Ge–S"}, {"frequency_cm-1": 379, "symmetry": "A", "area_percent_of_strongest": 6, "kinetic_energy_and_motion": "S 71%, Ge 29%; stretches Ge–S"}, {"frequency_cm-1": 385, "symmetry": "A", "area_percent_of_strongest": 4, "kinetic_energy_and_motion": "S 70%, Ge 30%; stretches Ge–S"}], "optical_modes_by_where_symmetry_allows_them": {"Raman and infrared": "21A"}, "mean_electronic_permittivity": 6.34}, "structure": {"cell": {"a": 6.221, "b": 6.255, "c": 6.255, "alpha": 111.7, "beta": 113.12, "gamma": 103.1}, "sites": [["Ag", "1a", 0, 0, 0], ["Ag", "1a", 0.4048, 0.375, -0.0014], ["Sr", "1a", 0.205, 0.6921, 0.4932], ["Ge", "1a", 0.718, 0.2068, 0.5087], ["Se", "1a", 0.354, 0.8391, 0.1128], ["S", "1a", 0.0684, 0.1817, 0.5084], ["S", "1a", 0.6867, 0.5501, 0.4977], ["S", "1a", 0.7314, 0.22, 0.8741]], "relaxed_in": "r²SCAN", "starting_structure": "a calculated one from the Open Quantum Materials Database"}, "ground_state": {"method": "r²SCAN", "program": "dft", "energy_above_hull_meV_per_atom": 5, "magnetic_order": "none"}, "notes_on_the_results": {"notes": ["Its lines under 50 cm⁻¹ aren't counted among the strongest, in the shares or in the efficiencies. They lie close to the laser's own line, and their areas go nearly as the inverse square of an unsure frequency. As calculated, and in percent of the strongest line above 50 cm⁻¹, the area is 18 at 46 cm⁻¹.", "The line at 262 cm⁻¹ is 66% as strong as the strongest, so the calculation's error could make them change places.", "In the vibration at 361 cm⁻¹, with the largest move of an atom taken as 0.1 Å, the first-order changes of length include +0.07 to +0.12 Å for Ge–S (2.22 Å long), −0.04 Å for Ge–Se (2.36 Å long), −0.04 to −0.02 Å for Ag–S (2.47 to 2.79 Å long, and changing most at 2.76) and −0.06 to +0.01 Å for Sr–S (3.16 to 3.34 Å long, and changing most at 3.31).", "For the three strongest lines above 50 cm⁻¹, the sites with at least 15% of the kinetic energy are: S2 (36%), S1 (33%) and S3 (18%) in the A line at 361 cm⁻¹; Se (49%) and Ge (37%) in the A line at 262 cm⁻¹; S2 (51%) and S1 (46%) in the A line at 222 cm⁻¹. An element's sites are numbered in the structure's order.", "With a least direct gap of only 0.85 eV in r²SCAN, the Raman strengths are rough, and in our test a gap of 1.2 eV gave ZnO the wrong strongest line. They grow fast as a gap narrows, so any error in the gap shows in them, and a laser of 2.33 eV that is near the real gap, or above it, gives other strengths, by resonance.", "Polar modes are given at their transverse frequencies, with only the Raman area that is scattered within about 15 cm⁻¹ of those. Their longitudinal and oblique waves scatter at other frequencies, up to 403 cm⁻¹, and are left out of the lines, the total and the shares."]}, "run_times": {"this_property": ["r²SCAN DFPT Γ-point phonons, permittivity and Born charges with their ground state (8 atoms, 5×5×5 k-mesh, 7×7×7 k-mesh for the density and further k-points of its own for the field's response): 4.5 min on 16 vCPUs (Intel Xeon).", "r²SCAN DFPT Raman tensors and χ⁽²⁾ with their ground state (8 atoms, 4×4×4 k-mesh, 9×9×9 k-mesh for the density and further k-points of its own for the field's response): 16 min on 16 vCPUs (AMD EPYC).", "Together these used 5.4 vCPU-hours."]}}